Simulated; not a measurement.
{"formula": "Li3ReH6", "space_group": "Cmc2_1", "property": "effective masses", "method": {"name": "r²SCAN without spin–orbit coupling or phonons, as the bare bands' conductivity masses, averaged over each edge's carriers at 300 K", "program": "The DFT code and BoltzTraP2 26.3.1", "known_error": "We have no test on bands as narrow as its holes', whose masses depend strongly on the functional, and whose real carriers often hop as small polarons, while in our tests the electrons' masses of 12 semiconductors were 8% off HSE06's."}, "notes": ["A carrier's mass is the harmonic mean over directions.", "The distance to the next band is the least at one k-point, among the states within 0.1 eV of the edge.", "Spin–orbit coupling on its heavy atoms can change the masses markedly.", "Coordinates of k are in the reciprocal axes of the conventional cell.", "The remaining notes are on the crystal's structure and ground state.", "The gap in r²SCAN is typically 20 to 30% too narrow, by our tests."], "structure": {"cell": {"a": 8.83, "b": 7.142, "c": 4.927}, "sites": [["Li", "4a", 0, 0.0337, 0], ["Li", "8b", 0.1783, 0.3432, 0.1084], ["Re", "4a", 0, 0.3298, 0.5817], ["H", "4a", 0, 0.1946, 0.2925], ["H", "4a", 0, 0.4407, 0.9182], ["H", "8b", 0.1108, 0.1666, 0.7394], ["H", "8b", 0.1889, 0.3856, 0.5369]], "relaxed_in": "r²SCAN", "starting_structure": "a calculated one from the Alexandria database"}, "values": {"electron_mass_mₑ": 1.0, "electron_masses_by_direction_mₑ": {"along b": 0.82, "along c": 1.0, "along a": 1.2}, "electron_density_of_states_mass_mₑ": 1.0, "effective_density_of_conduction_states_at_300_K_per_cm3": 2.5e+19, "conduction_bottom_at": "Γ", "distance_to_the_next_conduction_band_eV": 1.2, "hole_mass_mₑ": 5.5, "hole_masses_by_direction_mₑ": {"along c": 3.3, "along b": 4.6, "along a": 37}, "hole_density_of_states_mass_mₑ": 8.5, "effective_density_of_valence_states_at_300_K_per_cm3": 6.2e+20, "valence_top_at": "zone-boundary point k = (0.5, 0.5, 0)", "distance_to_the_next_valence_band_eV": 0.07}, "ground_state": {"method": "r²SCAN", "program": "dft", "energy_above_hull_meV_per_atom": 27, "magnetic_order": "none"}, "run_times": {"this_property": ["r²SCAN single point with band energies, 5 runs (20 atoms, 75 k-points): from 7 s (bands at 64 k-points) to 19 s (bands at 320 k-points) on 16 vCPUs, summing to 59 s.", "BoltzTraP2, band interpolation and Boltzmann transport (20 atoms, 5 bands, 428 irreducible k-points): 9 s on 4 vCPUs (AMD EPYC).", "Together these used 16 vCPU-minutes."]}}